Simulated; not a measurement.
{"formula": "Tl2HgGeCl6", "space_group": "P-1", "property": "electric field gradients and quadrupole couplings", "method": {"name": "r²SCAN+rVV10", "program": "dft", "known_error": "These runs use's own PAW data, which differ from the ground state's."}, "notes": ["The gradients are for atoms at rest. Vzz is the tensor's principal value of largest size. A coupling is the size of eQVzz/h, for the isotope's tabulated quadrupole moment Q (Stone, IAEA, INDC(NDS)-0833, 2021). A site's number counts its element's sites in the structure's order.", "Spin–orbit coupling is left out, which can move the gradients at and beside Tl and Hg. In our tests it moved some heavy elements' by next to nothing, and Bi's in Bi₂Se₃ by over half.", "We haven't compared a gradient at Tl and Hg with measurement, so the known error doesn't cover it.", "The remaining notes are on the crystal's structure and ground state.", "Without spin–orbit coupling, the gap in r²SCAN+rVV10 of a halide of Tl or Pb is typically about 10% too narrow."], "values": {"sites": {"Tl": {"Vzz_1e21_V_per_m2": -5.69, "asymmetry": 0.11}, "Hg": {"Vzz_1e21_V_per_m2": 6.3, "asymmetry": 0.19, "Vzz_axis": "towards a neighbouring Cl", "isotope": "201Hg", "quadrupole_coupling_size_MHz": 59.0, "highest_NQR_line_MHz": 29.7}, "Ge": {"Vzz_1e21_V_per_m2": 0.23, "asymmetry": 0.49, "isotope": "73Ge", "quadrupole_coupling_size_MHz": 1.1, "highest_NQR_line_MHz": 0.18}, "Cl1": {"Vzz_1e21_V_per_m2": 13.0, "asymmetry": 0.05, "isotope": "35Cl", "quadrupole_coupling_size_MHz": 25.7, "highest_NQR_line_MHz": 12.9}, "Cl2": {"Vzz_1e21_V_per_m2": 12.2, "asymmetry": 0.01, "isotope": "35Cl", "quadrupole_coupling_size_MHz": 24.1, "highest_NQR_line_MHz": 12.1}, "Cl3": {"Vzz_1e21_V_per_m2": 13.2, "asymmetry": 0.08, "isotope": "35Cl", "quadrupole_coupling_size_MHz": 26.1, "highest_NQR_line_MHz": 13.1}}}, "structure": {"cell": {"a": 7.163, "b": 7.179, "c": 7.309, "alpha": 118.77, "beta": 119.34, "gamma": 90.24}, "sites": [["Tl", "2i", 0.2592, 0.7377, 0.4994], ["Hg", "1a", 0, 0, 0], ["Ge", "1e", 0.5, 0.5, 0], ["Cl", "2i", 0.1887, 0.6854, 0.9984], ["Cl", "2i", 0.274, 0.2747, 0.5083], ["Cl", "2i", 0.299, 0.1747, 0.9705]], "relaxed_in": "r²SCAN+rVV10", "starting_structure": "a calculated one from the Alexandria database"}, "ground_state": {"method": "r²SCAN+rVV10", "program": "dft", "energy_above_hull_meV_per_atom": 64, "magnetic_order": "none"}, "notes_on_the_results": {"notes": ["The remaining notes are on the crystal's structure and ground state.", "The crystal's relaxation began in space group P1 with 10 atoms in the primitive cell, and ended within 0.03 Å of the higher symmetry of space group P-1."]}, "run_times": {"this_property": ["r²SCAN+rVV10 single point with electric field gradients (10 atoms, 150 k-points): 23 s on 4 vCPUs (Intel Xeon)."]}}